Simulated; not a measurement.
{"material": "amorphous SiO₂/largely crystalline HfO₂ with an oxide layer of Pr, at 10.9×10¹⁴ cations/cm²", "family": "thinner and thicker dipole layers between amorphous silica and largely crystalline hafnia", "design": {"dopant": "Pr", "codopant": null, "share": 50, "cations": 12}, "added_cations_1e14_per_cm2": {"Pr": 10.88}, "method": "Learned potentials made this structure. NEP89 quenched the two films, and PET-MAD relaxed them, and then, with every mass set to 25 u, melted the middle of the stack at 5000 K, held it at 3200 K for 4.5 ps, cooled it to 1400 K in 9 ps and then to 100 K, and relaxed it. r²SCAN in our DFT code at 500 eV (PAW, Γ point, dipole correction) then relaxed it for up to 12 steps, towards 0.12 eV/Å. Atoms tagged 0 stayed where the potentials put them, and those tagged 2 moved as one body. The undoped stacks' and crystalline oxides' values were calculated beforehand in our DFT code, with the same PAW files. A threshold shift is the vacuum step of a blank, which is the same stack with a layer of HfO₂, less this stack's. The learned potential is poor for open 4f shells, so it melted La in place of Pr, and only the DFT relaxation tells the two apart. There Pr is trivalent, with its 4f electrons held in the core, so their levels are left out of the gap. The blank's layer has as many cations as this one. What HSE06 adds to the blank is taken from a blank with eight. No cell was tested for whether bonds still join the silica to the hafnia.", "check_against_measurements": "At this dose the method failed its check. With La, Al and Y, mean shifts from the blank were 0.37 V off, where predicting no shift gives 0.29, though the three came out in the measured order. From the stack with no layer, which wasn't the check's zero, they were 0.20 V off. The measured values were interpolated or scaled from other doses, and the other elements and quantities are unchecked at this one. No measured shift was compared for Pr.", "limits": "There is no silicon channel, gate metal or fixed charge, and the layer was put at the interface by hand. The potentials have no explicit long-range electrostatics. PET-MAD's energies favour large dipoles more than r²SCAN's do, so it probably exaggerates differences between layers. The slab's free faces can set its gap. The melt's height is fixed by an assumed volume for each oxide, which the added thickness mostly repeats.", "note": "This is one small glass. Its step scatters from glass to glass by 0.6 to 1.2 V, depending on the layer, so only the mean of many is a prediction. A state's shares are as our DFT code divides it among the atoms, and another division would give other shares.", "caution": "Some of these results are doubtful; see the notes after them.", "zero_of_the_shifts": "The blank only adds HfO₂ to HfO₂, which should shift nothing, yet its vacuum step lies 0.41 ± 0.05 V from that of the stack with no layer, for an unknown cause. So the zero of these shifts is unsure by about that much, and those from the blank were mostly more negative than the measured ones.", "threshold_shift_of_all_cells_V": {"mean": -0.858, "standard_error": 0.08, "cells": 127, "mean_from_the_stack_with_no_layer": -0.445}, "r2SCAN": {"vacuum_step_hafnia_less_silica_eV": -1.895, "slab_gap_eV": 3.733, "highest_filled_state_shares": {"O": 0.95, "Si": 0.0, "Hf": 0.01, "Pr": 0.03}, "lowest_empty_state_shares": {"O": 0.52, "Si": 0.0, "Hf": 0.15, "Pr": 0.32}, "threshold_shift_V": 0.287, "largest_force_left_eV_per_angstrom": 0.111, "dopants": {"Pr": {"effective_coordination_number": 5.76, "oxygen_bond_angstrom": 2.427, "share_of_its_oxygens_on_Si": 0.41, "share_of_its_oxygens_on_Hf": 0.57}}, "Si_O_Si_bridges": 42, "oxygens_on_one_Si": 13, "O_O_bonds": 0}, "structure_from_the_learned_potentials": {"cell_angstrom": [10.5, 10.5, 31.0], "elements": "O Si O O O O Si O O O Si O O O Si O O Si O Si O Si O O O Si O Si Si O Si Si O O O O Si O O O O O Si O O O O O Si Si Si Si O O O O O O O O Si O O Si Si Si O O Si O Si O Hf O O O Hf Hf Hf O O O Hf Hf O O O Hf Hf O O Hf O O O O Hf O O Hf Hf Hf O O O O O O Hf O Hf O O O O O Hf O Hf Hf O Hf O Hf O O O O O O Hf O Hf O O O O O Hf Hf O O O O O O O Pr O Pr Pr O O Pr Pr Pr O O O Pr Pr O Pr O O Pr O Pr O O O Pr O O", "tags": "101011110110010110111010100010111101110000100001001010100100000101101100222222211122122112121111122112221122211121212121212121212211221212111211111111111111111111111111111111", "positions_angstrom": [[5.552, 4.706, 15.531], [9.276, 6.598, 8.799], [1.326, 10.265, 10.379], [2.996, 5.014, 5.082], [7.12, 1.714, 11.215], [10.278, 9.042, 12.245], [0.923, 2.471, 12.623], [2.183, 7.884, 12.532], [1.563, 6.036, 6.813], [8.759, 6.494, 10.324], [0.052, 10.402, 11.356], [9.256, 2.443, 7.367], [2.486, 1.594, 8.807], [6.092, 2.186, 16.229], [8.118, 1.306, 7.256], [9.216, 0.288, 10.502], [5.553, 6.442, 13.271], [5.619, 5.34, 8.353], [3.564, 0.828, 11.167], [2.756, 0.355, 9.829], [0.222, 3.38, 13.721], [3.418, 9.474, 7.336], [4.604, 7.197, 15.943], [8.483, 7.932, 8.281], [8.059, 5.565, 12.734], [4.455, 5.193, 5.785], [5.246, 6.572, 5.423], [1.819, 4.564, 6.15], [6.226, 9.064, 11.595], [4.248, 5.209, 7.443], [3.681, 1.327, 12.708], [0.861, 4.026, 10.212], [7.372, 8.052, 12.174], [9.911, 4.388, 10.954], [0.328, 7.123, 8.746], [5.303, 5.372, 9.915], [0.653, 7.821, 12.983], [1.144, 2.652, 11.042], [0.644, 3.569, 8.654], [4.739, 2.2, 7.499], [10.146, 8.079, 6.372], [4.772, 8.794, 6.761], [9.284, 5.708, 11.636], [6.522, 4.073, 7.834], [7.016, 1.912, 6.222], [3.622, 9.763, 8.939], [6.17, 6.789, 7.881], [6.773, 9.781, 10.256], [5.922, 2.996, 6.743], [5.887, 7.631, 6.508], [7.651, 0.645, 10.118], [8.675, 8.676, 6.855], [2.496, 2.375, 13.18], [8.685, 10.321, 6.904], [0.272, 0.942, 12.63], [0.257, 4.085, 6.047], [2.465, 3.141, 6.671], [10.453, 6.442, 12.491], [2.119, 8.528, 7.189], [7.323, 1.287, 8.67], [10.026, 3.853, 7.5], [3.101, 0.407, 6.603], [5.366, 3.873, 5.483], [4.262, 5.676, 15.373], [0.922, 7.451, 7.252], [6.564, 1.407, 12.704], [7.685, 1.702, 13.8], [9.201, 5.213, 7.9], [7.098, 6.833, 13.271], [2.005, 5.084, 10.503], [3.167, 1.871, 7.351], [7.318, 8.254, 6.018], [9.752, 2.355, 24.388], [8.398, 9.359, 25.849], [3.147, 5.854, 25.858], [8.397, 5.854, 25.85], [9.765, 5.854, 24.381], [7.096, 4.102, 25.488], [9.765, 9.356, 24.38], [9.643, 5.798, 22.294], [2.452, 8.77, 19.809], [7.625, 6.164, 20.655], [1.85, 7.604, 25.488], [7.102, 7.605, 25.48], [0.792, 10.057, 18.312], [8.339, 0.619, 23.898], [5.948, 2.357, 25.916], [3.0, 0.432, 21.805], [8.679, 7.6, 21.702], [3.089, 4.097, 23.907], [6.524, 0.854, 21.285], [1.843, 0.607, 25.496], [5.543, 5.817, 18.519], [4.387, 9.423, 22.188], [6.66, 3.857, 21.24], [9.111, 8.056, 17.226], [0.42, 8.722, 16.629], [0.695, 2.355, 25.918], [5.618, 4.102, 24.104], [2.971, 10.232, 18.339], [8.638, 4.178, 21.593], [4.513, 5.855, 24.386], [0.369, 4.102, 24.105], [5.957, 5.86, 25.908], [1.77, 9.287, 22.081], [3.993, 2.27, 22.197], [3.101, 7.607, 23.904], [5.617, 0.609, 24.104], [4.501, 2.356, 24.395], [7.27, 8.978, 21.416], [5.684, 9.517, 20.222], [4.286, 5.841, 22.224], [5.958, 9.353, 25.91], [2.225, 6.246, 20.62], [5.628, 7.606, 24.092], [9.671, 9.412, 22.266], [7.096, 0.608, 25.487], [4.237, 4.02, 20.052], [4.512, 9.356, 24.388], [7.048, 0.928, 17.444], [3.139, 2.358, 25.876], [3.144, 7.72, 21.655], [8.34, 4.096, 23.899], [5.404, 2.368, 20.654], [0.706, 5.858, 25.912], [2.466, 9.367, 16.494], [3.146, 9.358, 25.86], [9.689, 4.024, 19.905], [0.369, 0.609, 24.105], [3.088, 0.618, 23.909], [5.639, 5.649, 20.483], [4.875, 7.585, 20.442], [1.844, 4.102, 25.494], [8.389, 2.357, 25.867], [9.268, 2.343, 22.214], [0.38, 7.606, 24.095], [3.212, 5.12, 16.576], [8.352, 7.607, 23.894], [8.388, 0.462, 21.761], [0.522, 9.591, 20.404], [3.149, 1.474, 17.428], [0.705, 9.352, 25.911], [9.961, 7.858, 20.183], [4.218, 0.551, 20.077], [6.113, 2.16, 18.83], [5.106, 2.101, 12.887], [9.454, 0.456, 20.109], [8.523, 9.811, 14.294], [4.768, 8.444, 11.63], [1.786, 1.185, 15.472], [4.611, 3.405, 17.462], [8.664, 1.955, 17.148], [0.473, 7.888, 14.61], [6.716, 7.969, 16.995], [0.939, 5.003, 15.441], [10.437, 2.085, 18.567], [3.208, 5.804, 14.133], [7.027, 9.99, 15.991], [1.067, 6.842, 17.362], [2.498, 4.28, 21.63], [9.631, 6.099, 18.48], [1.003, 3.011, 16.643], [7.75, 3.577, 15.342], [4.609, 9.057, 18.255], [6.318, 10.258, 12.789], [3.885, 8.419, 13.994], [10.361, 10.386, 15.582], [3.308, 6.969, 18.233], [6.983, 9.814, 18.75], [3.468, 0.187, 13.823], [1.597, 1.021, 20.507], [3.832, 6.067, 11.46], [9.263, 4.987, 16.464], [7.562, 7.517, 14.667]]}, "structure_after_r2SCAN": {"cell_angstrom": [10.5, 10.5, 31.0], "elements": "O Si O O O O Si O O O Si O O O Si O O Si O Si O Si O O O Si O Si Si O Si Si O O O O Si O O O O O Si O O O O O Si Si Si Si O O O O O O O O Si O O Si Si Si O O Si O Si O Hf O O O Hf Hf Hf O O O Hf Hf O O O Hf Hf O O Hf O O O O Hf O O Hf Hf Hf O O O O O O Hf O Hf O O O O O Hf O Hf Hf O Hf O Hf O O O O O O Hf O Hf O O O O O Hf Hf O O O O O O O Pr O Pr Pr O O Pr Pr Pr O O O Pr Pr O Pr O O Pr O Pr O O O Pr O O", "tags": "101011110110010110111010100010111101110000100001001010100100000101101100222222211122122112121111122112221122211121212121212121212211221212111211111111111111111111111111111111", "positions_angstrom": [[5.89, 4.457, 15.144], [9.276, 6.598, 8.799], [1.27, 10.193, 10.256], [2.996, 5.014, 5.082], [6.944, 1.584, 11.127], [10.289, 8.817, 12.091], [0.833, 2.256, 12.587], [2.188, 7.672, 12.139], [1.563, 6.036, 6.813], [8.764, 6.427, 10.307], [0.009, 10.228, 11.251], [9.256, 2.443, 7.367], [2.486, 1.594, 8.807], [6.487, 1.964, 15.892], [8.118, 1.306, 7.256], [9.118, 0.137, 10.507], [5.577, 6.232, 13.312], [5.619, 5.34, 8.353], [3.509, 0.771, 11.146], [2.716, 0.328, 9.798], [0.085, 3.144, 13.673], [3.418, 9.474, 7.336], [4.822, 6.974, 15.638], [8.483, 7.932, 8.281], [8.001, 5.335, 12.617], [4.455, 5.193, 5.785], [5.246, 6.572, 5.423], [1.819, 4.564, 6.15], [6.152, 8.903, 11.528], [4.248, 5.209, 7.443], [3.647, 1.192, 12.695], [0.817, 3.889, 10.23], [7.298, 7.864, 12.082], [9.821, 4.202, 10.882], [0.328, 7.123, 8.746], [5.351, 5.326, 9.907], [0.725, 7.582, 12.736], [1.061, 2.481, 11.018], [0.644, 3.569, 8.654], [4.739, 2.2, 7.499], [10.146, 8.079, 6.372], [4.772, 8.794, 6.761], [9.239, 5.529, 11.555], [6.522, 4.073, 7.834], [7.016, 1.912, 6.222], [3.622, 9.763, 8.939], [6.17, 6.789, 7.881], [6.696, 9.642, 10.184], [5.922, 2.996, 6.743], [5.887, 7.631, 6.508], [7.557, 0.525, 10.076], [8.675, 8.676, 6.855], [2.408, 2.197, 13.183], [8.685, 10.321, 6.904], [0.241, 0.71, 12.567], [0.257, 4.085, 6.047], [2.465, 3.141, 6.671], [10.403, 6.23, 12.437], [2.119, 8.528, 7.189], [7.323, 1.287, 8.67], [10.026, 3.853, 7.5], [3.101, 0.407, 6.603], [5.366, 3.873, 5.483], [4.645, 5.487, 14.864], [0.922, 7.451, 7.252], [6.524, 1.226, 12.644], [7.812, 1.45, 13.56], [9.201, 5.213, 7.9], [7.129, 6.64, 13.183], [1.944, 4.924, 10.588], [3.167, 1.871, 7.351], [7.318, 8.254, 6.018], [9.982, 1.961, 23.978], [8.627, 8.965, 25.439], [3.377, 5.461, 25.448], [8.627, 5.461, 25.44], [9.995, 5.46, 23.971], [7.326, 3.708, 25.078], [9.995, 8.962, 23.97], [9.872, 5.424, 21.904], [2.7, 8.444, 19.406], [7.882, 5.789, 20.246], [2.08, 7.211, 25.078], [7.332, 7.212, 25.07], [1.076, 9.818, 17.932], [8.569, 0.225, 23.488], [6.177, 1.963, 25.506], [3.237, 0.064, 21.41], [8.93, 7.227, 21.295], [3.319, 3.704, 23.497], [6.739, 0.491, 20.902], [2.072, 0.213, 25.086], [5.811, 5.446, 18.113], [4.621, 9.037, 21.786], [6.895, 3.491, 20.836], [9.34, 7.688, 17.02], [0.572, 8.389, 16.358], [0.925, 1.961, 25.508], [5.848, 3.709, 23.694], [3.283, 9.884, 17.934], [8.858, 3.802, 21.232], [4.743, 5.462, 23.976], [0.599, 3.709, 23.695], [6.187, 5.466, 25.498], [2.006, 8.91, 21.677], [4.228, 1.898, 21.808], [3.331, 7.213, 23.494], [5.847, 0.215, 23.694], [4.73, 1.963, 23.985], [7.512, 8.6, 21.037], [5.924, 9.166, 19.855], [4.517, 5.458, 21.814], [6.188, 8.96, 25.5], [2.467, 5.876, 20.16], [5.858, 7.213, 23.682], [9.912, 9.04, 21.869], [7.326, 0.214, 25.077], [4.464, 3.649, 19.614], [4.742, 8.963, 23.978], [7.372, 0.685, 17.116], [3.368, 1.964, 25.466], [3.375, 7.333, 21.22], [8.57, 3.702, 23.489], [5.632, 2.01, 20.246], [0.936, 5.465, 25.502], [2.675, 8.99, 16.141], [3.376, 8.964, 25.45], [10.011, 3.682, 19.612], [0.599, 0.216, 23.695], [3.318, 0.225, 23.499], [5.887, 5.276, 20.057], [5.116, 7.202, 20.03], [2.074, 3.708, 25.084], [8.619, 1.963, 25.457], [9.485, 1.955, 21.818], [0.609, 7.212, 23.685], [3.57, 4.85, 16.133], [8.582, 7.214, 23.484], [8.602, 0.071, 21.359], [0.762, 9.247, 20.02], [3.489, 1.107, 17.018], [0.935, 8.959, 25.501], [10.242, 7.511, 19.819], [4.441, 0.193, 19.681], [6.344, 1.845, 18.455], [5.079, 1.931, 12.94], [9.679, 0.079, 19.724], [8.567, 9.629, 13.969], [4.711, 8.27, 11.621], [1.798, 0.882, 15.342], [4.882, 3.113, 16.995], [9.04, 1.636, 16.869], [0.903, 7.614, 14.362], [6.945, 7.712, 16.724], [1.287, 4.732, 15.228], [10.737, 1.81, 18.383], [3.334, 5.568, 13.81], [7.198, 9.742, 15.725], [1.34, 6.493, 17.018], [2.769, 3.884, 21.204], [9.975, 5.716, 18.184], [1.366, 2.802, 16.542], [8.12, 3.369, 14.996], [4.887, 8.687, 17.875], [6.282, 10.087, 12.71], [3.616, 8.217, 13.974], [10.442, 9.967, 15.285], [3.604, 6.615, 17.813], [7.227, 9.532, 18.431], [3.422, 0.006, 13.745], [1.8, 0.753, 20.217], [3.795, 5.972, 11.39], [9.571, 4.708, 16.185], [7.787, 7.282, 14.496]]}, "notes_on_the_results": {"known_limit": "Where our DFT code holds a lanthanide's 4f shell in the core, it uses pslibrary's PAW files with an added f projector. That projector was set by agreement with VASP, so a repeat in VASP isn't wholly independent. "}, "run_times": ["melt and quench of 2 cells with the learned potential PET-MAD, 64 runs (174 atoms): 2,315 to 6,805 s each on 4 vCPUs (AMD EPYC, Intel Xeon).", "r²SCAN relaxation in our DFT code, 128 runs (174 atoms): 188 to 1,014 s each on 16 vCPUs (AMD EPYC, Intel Xeon).", "HSE06 single point in our DFT code, 4 runs (174 atoms): 614 to 946 s each on 16 vCPUs (AMD EPYC, Intel Xeon)."]}